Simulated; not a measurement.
{"formula": "Pm2MnCl8", "space_group": "C2/m", "property": "effective masses", "method": {"name": "r²SCAN+U+rVV10 without spin–orbit coupling or phonons, as the bare bands' conductivity masses, averaged over each edge's carriers at 300 K", "program": "Our DFT code and BoltzTraP2 26.3.1"}, "notes": ["A carrier's mass is the harmonic mean over directions.", "The distance to the next band is the least at one k-point, among the states within 0.1 eV of the edge.", "A density-of-states mass is that of one band with both spins which would hold as many carriers.", "Real 4f levels, which are left out, can lie within the gap, and then take the place of a band edge.", "The moments are held in their order, which a real crystal may have lost at 300 K. Another order, even of nearly the same energy, can halve or double a heavy mass.", "Values are capped at 50 mₑ. A heavier mass is only rough, and the interpolation's noise can make it far too light.", "These masses can depend strongly on the U, and with the same U two codes differed by a quarter in one of our tests. Real carriers in such a crystal may hop as small polarons, which are left out.", "Coordinates of k are in the reciprocal axes of the conventional cell.", "The remaining notes are on the crystal's structure and ground state.", "Pm is calculated as trivalent, with its 4f electrons held in the core, so their moment and levels are left out. Its PAW file is pslibrary's, regenerated with an added f projector that was set by agreement with VASP.", "In our tests on five chlorides and bromides, the gap in r²SCAN with a U was up to 1.5 eV too narrow.", "r²SCAN+U+rVV10 can choose the wrong magnetic order, or give one to a crystal that really has none."], "caution": "Some of these results are doubtful; see the notes after them.", "values": {"electron_mass_mₑ": 1.9, "electron_masses_by_direction_mₑ": {"along b": 0.92, "normal to the ab plane": 2.2, "along a": 13}, "electron_mass_within_layers_mₑ": 1.5, "electron_density_of_states_mass_mₑ": 1.6, "effective_density_of_conduction_states_at_300_K_per_cm3": 5.3e+19, "conduction_bottom_at": "zone-boundary point k = (1, 0, 0)", "distance_to_the_next_conduction_band_of_its_spin_eV": 0.07, "distance_to_the_conduction_bottom_of_the_other_spin_eV": 0.04, "hole_mass_mₑ": 10, "hole_masses_by_direction_mₑ": {"along b": 4.2, "at 2° from the normal to the ab plane": 22, "at 2° from a": "over 50"}, "hole_mass_within_layers_mₑ": 7.8, "hole_density_of_states_mass_mₑ": 6.1, "effective_density_of_valence_states_at_300_K_per_cm3": 3.8e+20, "valence_top_at": "zone-boundary point k = (1, 0, −0.5)", "distance_to_the_next_valence_band_of_its_spin_eV": 0.16, "distance_to_the_valence_top_of_the_other_spin_eV": 0.65}, "structure": {"cell": {"a": 19.834, "b": 3.892, "c": 7.216, "beta": 94.43}, "sites": [["Pm", "4i", 0.3438, 0, 0.6758], ["Mn", "2a", 0, 0, 0], ["Cl", "4i", 0.1056, 0, 0.5329], ["Cl", "4i", 0.129, 0, 0.0334], ["Cl", "4i", 0.2609, 0, 0.3132], ["Cl", "4i", 0.4892, 0, 0.7698]], "relaxed_in": "r²SCAN+U+rVV10 (U = 1.7 eV on Mn)", "starting_structure": "a calculated one from the Alexandria database"}, "ground_state": {"method": "r²SCAN+U+rVV10", "program": "our DFT code", "energy_above_hull_meV_per_atom": 39, "magnetic_order_without_4f_moments": "ferromagnetic", "kind_of_order_is_decided_in_this_method": false}, "notes_on_the_results": {"notes": ["Holes, whose edge lies at the zone-boundary point k = (1, 0, −0.5): 4.25 mₑ along b, 22.2 at 2° from the normal to the ab plane and 110 at 2° from a, with a harmonic mean of 10.4. Within the layers the mass runs from 4.25 mₑ along b to 47.7 at 17° from [101], with a harmonic mean of 7.80. Their density-of-states mass, that of one band with both spins which would hold as many carriers as all their valleys do, is 6.08 mₑ. At the edge's own wavevector, the next band of its spin lies 0.23 eV lower. Among the states within 0.1 eV of the edge, that vertical distance falls to about 0.16 eV. The other spin's edge lies about 0.65 eV lower.", "The remaining notes are on the crystal's structure and ground state.", "The magnetic order is undecided, since the lowest states are too close to rank with confidence."], "on_the_method": {"known_error": "We have no test on magnets or on bands as narrow as its holes', whose masses depend strongly on the functional and the U, and whose real carriers often hop as small polarons."}}, "run_times": {"this_property": ["Our DFT code, r²SCAN+U+rVV10 single point with band energies, 5 runs (11 atoms, 150 k-points, spin-polarised): from 8 s (bands at 64 k-points) to 36 s (bands at 256 k-points) on 16 vCPUs, summing to 1.7 min.", "BoltzTraP2, band interpolation and Boltzmann transport (11 atoms, 6 bands, 532 irreducible k-points): 7 s on 4 vCPUs (AMD EPYC).", "Together these used 28 vCPU-minutes."]}}